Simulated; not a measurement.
{"series": "Core levels after adsorption of MeOH on bare Al₂O₃", "what_changes": "its form and face", "about": "These values are gathered from the members' own records, and the series may have further members that aren't given here. A pair of members is compared in the methods that have both. The methods disagree on it if two put it in opposite orders, each by more than any stated margin, and it's otherwise too close to tell if one is within that margin. Signs are counted likewise. A percentage is null where the mean size is within the margin. Agreement between methods doesn't show that they're right.", "quantities": [{"quantity": "O 1s binding energy from the clean face's vacuum level, in eV", "methods_and_checks": ["Plane-wave PAW DFT in VASP 6.6.1, as the difference of total energies with and without a core hole, corrected on a surface for the hole's periodic images. Each functional takes the same structure, which r²SCAN+rVV10 in our DFT code relaxed, mostly from a learned potential's proposal. Each element's binding energies are tied to one measured line, so the functionals' agreement on their size shows little, and it's their changes between members that test them. The runs have a frozen core, and on our test molecules r²SCAN's 2p shifts of Al, Si, P and S were on average 6 to 7% larger than all-electron PySCF's, by up to 0.6 eV, and some metals' were off by as large a share or more. A small shift whose initial- and final-state parts nearly cancel can be off by a larger one. A member with unlike atoms of an element gives the sort that its note names. Unless the quantity names an element, that atom can be of another element from one member to the next, as the one that binds comes first. Outside metals each face has its own zero, its vacuum level, so a change of binding energy between faces includes that of their potentials, and spectra wouldn't show it as it stands. Members can differ in their site and coverage, and their own records have the known errors."], "members": [{"member": "bare α-Al₂O₃(0001)", "note": "1s of O in MeOH, bonded to H and C, and to Al of the surface", "r²SCAN": 540.32, "HSE06": 540.32, "PBEsol": 540.31}, {"member": "bare α-Al₂O₃(1-102)", "note": "1s of O in MeOH, bonded to H and C, and to Al of the surface", "r²SCAN": 538.69, "HSE06": 538.67, "PBEsol": 538.71}, {"member": "bare amorphous Al₂O₃", "note": "1s of O in MeOH, bonded to H and C, and to Al of the surface", "r²SCAN": 541.04, "HSE06": 541.04, "PBEsol": 540.97}], "agreement": {"margin": 0.1, "all methods": {"on_each_member's_sign": {"agree": 3, "disagree": 0}, "on_each_pair's_order": {"agree": 3, "disagree": 0}}, "HSE06 against r²SCAN": {"on_each_member's_sign": {"agree": 3, "disagree": 0}, "on_each_pair's_order": {"agree": 3, "disagree": 0}, "mean_difference": -0.00667, "mean_absolute_difference_as_percent_of_the_mean_size": 0.0, "mean_absolute_difference_in_changes_between_members_as_percent_of_their_mean_size": 0.9}, "PBEsol against r²SCAN": {"on_each_member's_sign": {"agree": 3, "disagree": 0}, "on_each_pair's_order": {"agree": 3, "disagree": 0}, "mean_difference": -0.02, "mean_absolute_difference_as_percent_of_the_mean_size": 0.0, "mean_absolute_difference_in_changes_between_members_as_percent_of_their_mean_size": 3.8}}}, {"quantity": "shift from free MeOH's O bonded to H and C, in eV", "methods_and_checks": ["Plane-wave PAW DFT in VASP 6.6.1, as the difference of total energies with and without a core hole, corrected on a surface for the hole's periodic images. Each functional takes the same structure, which r²SCAN+rVV10 in our DFT code relaxed, mostly from a learned potential's proposal. Each element's binding energies are tied to one measured line, so the functionals' agreement on their size shows little, and it's their changes between members that test them. The runs have a frozen core, and on our test molecules r²SCAN's 2p shifts of Al, Si, P and S were on average 6 to 7% larger than all-electron PySCF's, by up to 0.6 eV, and some metals' were off by as large a share or more. A small shift whose initial- and final-state parts nearly cancel can be off by a larger one. A member with unlike atoms of an element gives the sort that its note names. Unless the quantity names an element, that atom can be of another element from one member to the next, as the one that binds comes first. Outside metals each face has its own zero, its vacuum level, so a change of binding energy between faces includes that of their potentials, and spectra wouldn't show it as it stands. Members can differ in their site and coverage, and their own records have the known errors."], "members": [{"member": "bare α-Al₂O₃(0001)", "note": "1s of O in MeOH, bonded to H and C, and to Al of the surface; counted from free MeOH's O bonded to H and C", "r²SCAN": 1.22, "HSE06": 1.22, "PBEsol": 1.13}, {"member": "bare α-Al₂O₃(1-102)", "note": "1s of O in MeOH, bonded to H and C, and to Al of the surface; counted from free MeOH's O bonded to H and C", "r²SCAN": -0.41, "HSE06": -0.43, "PBEsol": -0.47}, {"member": "bare amorphous Al₂O₃", "note": "1s of O in MeOH, bonded to H and C, and to Al of the surface; counted from free MeOH's O bonded to H and C", "r²SCAN": 1.94, "HSE06": 1.94, "PBEsol": 1.79}], "agreement": {"margin": 0.1, "all methods": {"on_each_member's_sign": {"agree": 3, "disagree": 0}, "on_each_pair's_order": {"agree": 3, "disagree": 0}}, "HSE06 against r²SCAN": {"on_each_member's_sign": {"agree": 3, "disagree": 0}, "on_each_pair's_order": {"agree": 3, "disagree": 0}, "mean_difference": -0.00667, "mean_absolute_difference_as_percent_of_the_mean_size": 0.6, "mean_absolute_difference_in_changes_between_members_as_percent_of_their_mean_size": 0.9}, "PBEsol against r²SCAN": {"on_each_member's_sign": {"agree": 3, "disagree": 0}, "on_each_pair's_order": {"agree": 3, "disagree": 0}, "mean_difference": -0.1, "mean_absolute_difference_as_percent_of_the_mean_size": 8.4, "mean_absolute_difference_in_changes_between_members_as_percent_of_their_mean_size": 3.8}}}, {"quantity": "C 1s binding energy from the clean face's vacuum level, in eV", "methods_and_checks": ["Plane-wave PAW DFT in VASP 6.6.1, as the difference of total energies with and without a core hole, corrected on a surface for the hole's periodic images. Each functional takes the same structure, which r²SCAN+rVV10 in our DFT code relaxed, mostly from a learned potential's proposal. Each element's binding energies are tied to one measured line, so the functionals' agreement on their size shows little, and it's their changes between members that test them. The runs have a frozen core, and on our test molecules r²SCAN's 2p shifts of Al, Si, P and S were on average 6 to 7% larger than all-electron PySCF's, by up to 0.6 eV, and some metals' were off by as large a share or more. A small shift whose initial- and final-state parts nearly cancel can be off by a larger one. A member with unlike atoms of an element gives the sort that its note names. Unless the quantity names an element, that atom can be of another element from one member to the next, as the one that binds comes first. Outside metals each face has its own zero, its vacuum level, so a change of binding energy between faces includes that of their potentials, and spectra wouldn't show it as it stands. Members can differ in their site and coverage, and their own records have the known errors."], "members": [{"member": "bare α-Al₂O₃(0001)", "note": "1s of C in MeOH, bonded to 3 H and O", "r²SCAN": 292.76, "HSE06": 292.82, "PBEsol": 292.64}, {"member": "bare α-Al₂O₃(1-102)", "note": "1s of C in MeOH, bonded to 3 H and O", "r²SCAN": 292.08, "HSE06": 292.11, "PBEsol": 291.97}, {"member": "bare amorphous Al₂O₃", "note": "1s of C in MeOH, bonded to 3 H and O", "r²SCAN": 293.6, "HSE06": 293.68, "PBEsol": 293.42}], "agreement": {"margin": 0.1, "all methods": {"on_each_member's_sign": {"agree": 3, "disagree": 0}, "on_each_pair's_order": {"agree": 3, "disagree": 0}}, "HSE06 against r²SCAN": {"on_each_member's_sign": {"agree": 3, "disagree": 0}, "on_each_pair's_order": {"agree": 3, "disagree": 0}, "mean_difference": 0.0567, "mean_absolute_difference_as_percent_of_the_mean_size": 0.0, "mean_absolute_difference_in_changes_between_members_as_percent_of_their_mean_size": 3.3}, "PBEsol against r²SCAN": {"on_each_member's_sign": {"agree": 3, "disagree": 0}, "on_each_pair's_order": {"agree": 3, "disagree": 0}, "mean_difference": -0.137, "mean_absolute_difference_as_percent_of_the_mean_size": 0.0, "mean_absolute_difference_in_changes_between_members_as_percent_of_their_mean_size": 4.6}}}, {"quantity": "shift from free MeOH's C bonded to 3 H and O, in eV", "methods_and_checks": ["Plane-wave PAW DFT in VASP 6.6.1, as the difference of total energies with and without a core hole, corrected on a surface for the hole's periodic images. Each functional takes the same structure, which r²SCAN+rVV10 in our DFT code relaxed, mostly from a learned potential's proposal. Each element's binding energies are tied to one measured line, so the functionals' agreement on their size shows little, and it's their changes between members that test them. The runs have a frozen core, and on our test molecules r²SCAN's 2p shifts of Al, Si, P and S were on average 6 to 7% larger than all-electron PySCF's, by up to 0.6 eV, and some metals' were off by as large a share or more. A small shift whose initial- and final-state parts nearly cancel can be off by a larger one. A member with unlike atoms of an element gives the sort that its note names. Unless the quantity names an element, that atom can be of another element from one member to the next, as the one that binds comes first. Outside metals each face has its own zero, its vacuum level, so a change of binding energy between faces includes that of their potentials, and spectra wouldn't show it as it stands. Members can differ in their site and coverage, and their own records have the known errors."], "members": [{"member": "bare α-Al₂O₃(0001)", "note": "1s of C in MeOH, bonded to 3 H and O; counted from free MeOH's C bonded to 3 H and O", "r²SCAN": 0.26, "HSE06": 0.3, "PBEsol": 0.16}, {"member": "bare α-Al₂O₃(1-102)", "note": "1s of C in MeOH, bonded to 3 H and O; counted from free MeOH's C bonded to 3 H and O", "r²SCAN": -0.42, "HSE06": -0.41, "PBEsol": -0.51}, {"member": "bare amorphous Al₂O₃", "note": "1s of C in MeOH, bonded to 3 H and O; counted from free MeOH's C bonded to 3 H and O", "r²SCAN": 1.1, "HSE06": 1.16, "PBEsol": 0.94}], "agreement": {"margin": 0.1, "all methods": {"on_each_member's_sign": {"agree": 3, "disagree": 0}, "on_each_pair's_order": {"agree": 3, "disagree": 0}}, "HSE06 against r²SCAN": {"on_each_member's_sign": {"agree": 3, "disagree": 0}, "on_each_pair's_order": {"agree": 3, "disagree": 0}, "mean_difference": 0.0367, "mean_absolute_difference_as_percent_of_the_mean_size": 6.2, "mean_absolute_difference_in_changes_between_members_as_percent_of_their_mean_size": 3.3}, "PBEsol against r²SCAN": {"on_each_member's_sign": {"agree": 3, "disagree": 0}, "on_each_pair's_order": {"agree": 3, "disagree": 0}, "mean_difference": -0.117, "mean_absolute_difference_as_percent_of_the_mean_size": 19.7, "mean_absolute_difference_in_changes_between_members_as_percent_of_their_mean_size": 4.6}}}, {"quantity": "shift from the substrate's own line, of a surface atom that the species has changed, in eV", "methods_and_checks": ["Plane-wave PAW DFT in VASP 6.6.1, as the difference of total energies with and without a core hole, corrected on a surface for the hole's periodic images. Each functional takes the same structure, which r²SCAN+rVV10 in our DFT code relaxed, mostly from a learned potential's proposal. Each element's binding energies are tied to one measured line, so the functionals' agreement on their size shows little, and it's their changes between members that test them. The runs have a frozen core, and on our test molecules r²SCAN's 2p shifts of Al, Si, P and S were on average 6 to 7% larger than all-electron PySCF's, by up to 0.6 eV, and some metals' were off by as large a share or more. A small shift whose initial- and final-state parts nearly cancel can be off by a larger one. A member with unlike atoms of an element gives the sort that its note names. Unless the quantity names an element, that atom can be of another element from one member to the next, as the one that binds comes first. Outside metals each face has its own zero, its vacuum level, so a change of binding energy between faces includes that of their potentials, and spectra wouldn't show it as it stands. Members can differ in their site and coverage, and their own records have the known errors."], "members": [{"member": "bare α-Al₂O₃(0001)", "note": "2p3/2 of surface Al bonded to 3 O, and to O of the species", "r²SCAN": -0.06, "HSE06": -0.01, "PBEsol": 0.05}, {"member": "bare α-Al₂O₃(1-102)", "note": "2p3/2 of surface Al bonded to 5 O, and to O of the species", "r²SCAN": 0.1, "HSE06": 0.14, "PBEsol": 0.11}, {"member": "bare amorphous Al₂O₃", "note": "2p3/2 of surface Al bonded to 4 O, and to O of the species", "r²SCAN": 0.42, "HSE06": 0.42, "PBEsol": 0.41}], "agreement": {"margin": 0.1, "all methods": {"on_each_member's_sign": {"agree": 1, "disagree": 0, "too_close_to_tell": 2}, "on_each_pair's_order": {"agree": 2, "disagree": 0, "too_close_to_tell": 1}}, "HSE06 against r²SCAN": {"on_each_member's_sign": {"agree": 1, "disagree": 0, "too_close_to_tell": 2}, "on_each_pair's_order": {"agree": 3, "disagree": 0}, "mean_difference": 0.03, "mean_absolute_difference_as_percent_of_the_mean_size": 15.5, "mean_absolute_difference_in_changes_between_members_as_percent_of_their_mean_size": 10.4}, "PBEsol against r²SCAN": {"on_each_member's_sign": {"agree": 1, "disagree": 0, "too_close_to_tell": 2}, "on_each_pair's_order": {"agree": 2, "disagree": 0, "too_close_to_tell": 1}, "mean_difference": 0.0367, "mean_absolute_difference_as_percent_of_the_mean_size": 22.4, "mean_absolute_difference_in_changes_between_members_as_percent_of_their_mean_size": 25.0}}}]}